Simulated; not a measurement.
{"formula": "Cs4Cu3F10", "space_group": "C2", "property": "effective masses", "method": {"name": "r²SCAN without spin–orbit coupling or phonons, as the bare bands' conductivity masses, averaged over each edge's carriers at 300 K", "program": "The DFT code and BoltzTraP2 26.3.1", "known_error": "We have no test on magnets or on bands as narrow as its electrons' and holes', whose masses depend strongly on the functional, and whose real carriers often hop as small polarons."}, "notes": ["A carrier's mass is the harmonic mean over directions.", "The distance to the next band is the least at one k-point, among the states within 0.1 eV of the edge.", "A density-of-states mass is that of one band with both spins which would hold as many carriers.", "The moments are held in their order, which a real crystal may have lost at 300 K. Another order, even of nearly the same energy, can halve or double a heavy mass.", "Values are capped at 50 mₑ. A heavier mass is only rough, and the interpolation's noise can make it far too light.", "Coordinates of k are in the reciprocal axes of the conventional cell.", "The remaining notes are on the crystal's structure and ground state.", "r²SCAN can choose the wrong magnetic order, or give one to a crystal that really has none."], "caution": "Some of these results are doubtful; see the notes after them.", "structure": {"cell": {"a": 14.046, "b": 6.253, "c": 7.945, "beta": 116.68}, "sites": [["Cs", "4c", 0.0363, 0, 0.2893], ["Cs", "4c", 0.1874, 0.5049, 0.7834], ["Cu", "2a", 0, 0.4775, 0], ["Cu", "4c", 0.1956, 0.5057, 0.312], ["F", "4c", 0.0637, 0.4999, 0.3282], ["F", "4c", 0.1059, 0.2668, 0.047], ["F", "4c", 0.1129, 0.6893, 0.0776], ["F", "4c", 0.1815, 0.0107, 0.7247], ["F", "4c", 0.2491, 0.7821, 0.5043]], "relaxed_in": "r²SCAN", "starting_structure": "a measured one from the Crystallography Open Database"}, "values": {"electron_mass_mₑ": "over 50", "electron_masses_by_direction_mₑ": {"at 26° from [101]": "over 50", "along b": "over 50", "at 8° from [10−1]": "over 50"}, "electron_density_of_states_mass_mₑ": 15, "effective_density_of_conduction_states_at_300_K_per_cm3": 1.5e+21, "conduction_bottom_at": "zone-boundary point k = (1, 0, 0)", "distance_to_the_next_conduction_band_of_its_spin_eV": 0.02, "distance_to_the_conduction_bottom_of_the_other_spin_eV": 3.11, "hole_mass_mₑ": 5.4, "hole_masses_by_direction_mₑ": {"along b": 1.8, "normal to the bc plane": "over 50", "along c": "over 50"}, "hole_density_of_states_mass_mₑ": 6.4, "effective_density_of_valence_states_at_300_K_per_cm3": 4.1e+20, "valence_top_at": "zone-boundary point k = (0, 0, 0.5)", "distance_to_the_next_valence_band_of_its_spin_eV": 0.37, "distance_to_the_valence_top_of_the_other_spin_eV": 0.67}, "ground_state": {"method": "r²SCAN", "program": "dft", "energy_above_hull_meV_per_atom": 3, "magnetic_order": "ferromagnetic", "kind_of_order_is_decided_in_this_method": false}, "notes_on_the_results": {"notes": ["Electrons, whose edge lies at the zone-boundary point k = (1, 0, 0): 63 mₑ at 26° from [101], 88 along b and 270 at 8° from [10−1], with a harmonic mean of 97. Their density-of-states mass, that of one band with both spins which would hold as many carriers as all their valleys do, is 15.4 mₑ. At the edge's own wavevector, the next band of its spin lies 0.12 eV higher. Among the states within 0.1 eV of the edge, that vertical distance falls to about 0.02 eV. The other spin's edge lies about 3.11 eV higher.", "Holes, whose edge lies at the zone-boundary point k = (0, 0, 0.5): 1.82 mₑ along b, 170 normal to the bc plane and 380 along c, with a harmonic mean of 5.37. Their density-of-states mass, that of one band with both spins which would hold as many carriers as all their valleys do, is 6.43 mₑ. At the edge's own wavevector, the next band of its spin lies 0.48 eV lower. Among the states within 0.1 eV of the edge, that vertical distance falls to about 0.37 eV. The other spin's edge lies about 0.67 eV lower.", "The gap of these bands, 1.24 eV, is well under HSE06's, 4.45, but HSE06 can overstate the gaps of such compounds, so either may be the nearer.", "The remaining notes are on the crystal's structure and ground state.", "The crystal's relaxation began in space group P-1 with 17 atoms in the primitive cell, and didn't keep that symmetry.", "The magnetic order is undecided, since an order that lay near or below parallel spins in rougher runs has no final run on this structure.", "Without a U, the gap in r²SCAN of a compound with moments on an open d shell can be several times too narrow."]}, "run_times": {"this_property": ["r²SCAN single point with band energies, 4 runs (17 atoms, 144 k-points, spin-polarised): from 72 s (bands at 100 k-points) to 1.9 min (bands at 320 k-points) on 16 vCPUs (AMD EPYC), summing to 6.4 min.", "BoltzTraP2, band interpolation and Boltzmann transport (17 atoms, 5 bands, 358 irreducible k-points): 3 s on 4 vCPUs (Intel Xeon).", "Together these used 1.7 vCPU-hours."]}}